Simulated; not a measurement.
{"property": "core-level binding energies and their shifts (XPS)", "surface": "bare Ir(111)", "species": "SiCl2 (silicon dichloride), after a reaction on the surface. It is split into ClSi (bonded to the surface's Ir) and Cl (bonded to the surface's Ir). Within the adsorbate 1 Si–Cl bond opened.", "structure_from": "r²SCAN+rVV10 in our DFT code relaxed it, after a search with a learned potential. That search was for the whole adsorbate and met this product on the way, so other products may lie lower, and the barrier to it wasn't calculated. In that functional it lies at -4.18 eV from the clean slab and the free adsorbate.", "series": ["Core levels of the products of the adsorption of SiCl2 on the close-packed faces of bare metals, changing the metal"], "slab": "The slab was cut from the bulk crystal, with 4 atomic layers. The lowest 2 are held at the bulk's places. Here its cell has 64 Ir, Si and 2 Cl in all, on 1.02 nm², which makes 0.98 of the added species per nm².", "definition": "A binding energy is the energy that takes one electron out of that atom's core shell, with the other electrons relaxed and the nuclei held, as in the main line of an X-ray photoelectron spectrum (XPS). It counts from the Fermi level. For a shift from a gas, the clean face's work function is added. A shift is this line less the other, so that a positive one is a higher binding energy. Its initial-state part is the change in the depth of the shell's Kohn–Sham level without a hole, and its final-state part is the rest, which is negative where the hole is better screened. Satellites, multiplets and vibrations are left out.", "method": "Plane-wave PAW DFT in VASP 6.6.1, in r²SCAN, RPBE and PBEsol, all on that one structure, with a cutoff of 450 eV, real-space projectors, Gaussian smearing of 0.15 eV, a shifted 3×3 mesh, and the Coulomb kernel cut off across the vacuum. The PAW files are Ir, Si_GW and Cl_GW. Each energy is the difference of two self-consistent total energies, with and without the hole (ΔSCF). The hole is spherical and has no spin, and the rest of the core is frozen. The runs have no spin. The electron goes to the Fermi level. Our own classical correction, for a charge and its mirror image with the calculated dipole, takes out the repulsion of the hole's periodic images. Charges are Bader's, from critic2, and count the hole's own. They're only a rough guide to a shift, since a hole makes its atom's basin swell, and the border between two atoms of one element moves easily. So a species' gain of Bader electrons overstates what the hole draws from the slab, most of all where its atom is bonded to the surface. A bond here is a distance within about 0.4 Å of the sum of two covalent radii.", "scale": "The calculation gives only differences, so each functional is made to match one measured line of each element, which no shift depends on: Si 2p3/2 at 107.1 eV in SiH4 gas (our estimate from the 107.3 eV that Ozaki et al., 2016 give for Si 2p, which we take for the doublet's centre); Cl 2p3/2 at 207.39 eV in HCl gas (as given by Beach, 1985); Ir 4f7/2 at 60.8 eV from the Fermi level in iridium (as given by the X-Ray Data Booklet).", "known_errors": "Our lab check was on faces of metals, clean and with atoms or small molecules. r²SCAN missed 19 measured shifts of the substrate's own top atoms by 0.07 eV on average, or 20% of their mean size (RPBE by 0.06 eV and PBEsol by 0.06 eV), and by 0.1 at most, and had the right sign in 15 of the 15 of 0.2 eV or more. It missed 34 binding energies by 0.20 eV on average, or 0.05% (RPBE by 0.26 eV and PBEsol by 0.27 eV), and by 0.7 at most. In a change of those from one species or surface to another it missed by 0.29 eV, or 23% of the changes' mean size. That met our own marks. It had no case like this one, with such a species on this sort of substrate, so these values' errors may be larger. On the molecules by which we chose the PAW files, r²SCAN's shifts differed on average from those of all-electron PySCF, whose whole core relaxes, by 0.18 eV for Si (7%; 6 molecules; 0.11 eV in the final-state part alone) and 0.09 eV for Cl (3%; 7 molecules; 0.03 eV in the final-state part alone). No all-electron calculation has tested the frozen core of Ir. In tests on Al, Cu or Ru, a line moved by 0.02 eV on average and 0.07 at most with the holes twice as far apart, at the same coverage (6 holes, in PBEsol); by 0.01 eV on average and 0.02 at most with a finer k-mesh (6 holes, in PBEsol); by 0.04 eV on average and 0.14 at most with a cutoff of 600 eV and exact projectors (6 holes, in r²SCAN). At the top of a tall species the holes' distance moved one by 0.11 eV. No thicker slab of a metal was tested. No shift of a surface species from a free molecule was checked against measurements, and such a one also has the error of the face's vacuum level. The lines are for this coverage, and include the field of the species in the other cells. In three PBEsol tests outside metals, a quarter of the coverage moved a line by 0.14 to 0.37 eV, or 14 to 27% of the species' change to the vacuum level. A line also depends on its structure: bonds 0.02 Å shorter moved one molecule's Hf 4f by 0.22 eV.", "substrate": {"about": "Its own lines are of a hole in a supercell of 64 atoms of the bulk crystal, at the slab's calculated lattice. The scales' crystals have lattices of their own, so even a pure metal's line can differ a little from the one that sets its scale.", "binding_energy_eV": {"Ir 4f7/2": {"r²SCAN": 60.81, "RPBE": 60.81, "PBEsol": 60.81}}, "clean_face's_work_function_eV": {"r²SCAN": 5.56, "RPBE": 5.35, "PBEsol": 5.64}, "work_function_with_the_species_in_r²SCAN_eV": 5.33}, "lines": [{"line": "Si 2p3/2", "atom": "Si1", "which_is": "Si in ClSi, bonded to Cl, and to 3 Ir of the surface", "atoms_like_it_with_itself": 1, "bond_lengths_ang": {"Cl": [2.02], "surface Ir": [2.31, 2.31, 2.32]}, "height_over_the_clean_face's_outermost_heavy_atom_ang": 1.7, "binding_energy_eV": {"r²SCAN": 99.81, "RPBE": 99.82, "PBEsol": 99.92}, "shifts": [{"from": "free SiCl2's Si bonded to 2 Cl", "eV": {"r²SCAN": -3.86, "RPBE": -3.9, "PBEsol": -3.67}, "initial-state_part_in_r²SCAN_eV": -0.06, "final-state_part_in_r²SCAN_eV": -3.8}], "in_r²SCAN": {"bader_charge_without_and_with_the_hole_e": [1.9, 0.71], "species'_gain_of_bader_electrons_with_the_hole": 1.97, "correction_for_the_hole's_images_already_included_eV": 0.0}}, {"line": "Cl 2p3/2", "atom": "Cl2", "which_is": "Cl, bonded to 3 Ir of the surface", "atoms_like_it_with_itself": 1, "bond_lengths_ang": {"surface Ir": [2.46, 2.5, 2.5]}, "height_over_the_clean_face's_outermost_heavy_atom_ang": 1.9, "binding_energy_eV": {"r²SCAN": 198.72, "RPBE": 198.81, "PBEsol": 198.86}, "shifts": [{"from": "free SiCl2's Cl bonded to Si", "eV": {"r²SCAN": -1.85, "RPBE": -1.9, "PBEsol": -1.65}, "initial-state_part_in_r²SCAN_eV": 1.69, "final-state_part_in_r²SCAN_eV": -3.54}], "in_r²SCAN": {"bader_charge_without_and_with_the_hole_e": [-0.35, 0.01], "species'_gain_of_bader_electrons_with_the_hole": 0.66, "correction_for_the_hole's_images_already_included_eV": -0.01}}, {"line": "Cl 2p3/2", "atom": "Cl3", "which_is": "Cl in ClSi, bonded to Si", "atoms_like_it_with_itself": 1, "bond_lengths_ang": {"Si": [2.02]}, "height_over_the_clean_face's_outermost_heavy_atom_ang": 3.7, "binding_energy_eV": {"r²SCAN": 199.1, "RPBE": 199.14, "PBEsol": 199.11}, "shifts": [{"from": "free SiCl2's Cl bonded to Si", "eV": {"r²SCAN": -1.47, "RPBE": -1.57, "PBEsol": -1.4}, "initial-state_part_in_r²SCAN_eV": 0.78, "final-state_part_in_r²SCAN_eV": -2.25}], "in_r²SCAN": {"bader_charge_without_and_with_the_hole_e": [-0.73, -0.07], "species'_gain_of_bader_electrons_with_the_hole": 0.92, "correction_for_the_hole's_images_already_included_eV": -0.09}}, {"line": "Ir 4f7/2", "atom": "Ir4", "which_is": "surface Ir bonded to 9 Ir, and to Cl of the species", "atoms_like_it_with_itself": 3, "bond_lengths_ang": {"Ir": "2.63 to 2.80", "species Cl": [2.5]}, "height_over_the_clean_face's_outermost_heavy_atom_ang": 0.0, "binding_energy_eV": {"r²SCAN": 60.47, "RPBE": 60.48, "PBEsol": 60.49}, "shifts": [{"from": "the substrate's own line", "eV": {"r²SCAN": -0.33, "RPBE": -0.33, "PBEsol": -0.31}, "initial-state_part_in_r²SCAN_eV": -0.34, "final-state_part_in_r²SCAN_eV": 0.01}], "in_r²SCAN": {"bader_charge_without_and_with_the_hole_e": [0.05, -0.11], "range_of_the_like_atoms'_initial-state_shifts_from_this_one_eV": [-0.04, 0.03], "correction_for_the_hole's_images_already_included_eV": 0.0}}, {"line": "Ir 4f7/2", "atom": "Ir5", "which_is": "surface Ir bonded to 9 Ir, and to Si of the species", "atoms_like_it_with_itself": 3, "bond_lengths_ang": {"Ir": "2.64 to 2.86", "species Si": [2.32]}, "height_over_the_clean_face's_outermost_heavy_atom_ang": 0.1, "binding_energy_eV": {"r²SCAN": 60.4, "RPBE": 60.4, "PBEsol": 60.39}, "shifts": [{"from": "the substrate's own line", "eV": {"r²SCAN": -0.41, "RPBE": -0.41, "PBEsol": -0.41}, "initial-state_part_in_r²SCAN_eV": -0.52, "final-state_part_in_r²SCAN_eV": 0.11}], "in_r²SCAN": {"bader_charge_without_and_with_the_hole_e": [-0.43, -0.54], "range_of_the_like_atoms'_initial-state_shifts_from_this_one_eV": [-0.08, 0.0], "correction_for_the_hole's_images_already_included_eV": 0.0}}], "agreement_of_the_functionals": {"shifts_whose_sign_they_agree_on": 5, "shifts_whose_sign_they_disagree_on": 0, "their_mean_span": "0.14 eV, or 9% of the shifts' mean size"}, "clean_face's_top_atoms'_binding_energies_in_r²SCAN_eV": ["Ir bonded to 9 Ir, 0.0 Å deep: 60.34", "Ir bonded to 12 Ir, 2.2 Å deep: 60.96"], "structure": {"about": "In Å, with z along the outward normal. The atoms with lines are numbered, and the rest of the species and the slab's nearest atoms follow.", "cell_ang": [[10.844, 0.0, 0.0], [-5.422, 9.391, 0.0], [0.0, 0.0, 21.0]], "atoms": ["Si1 0.00 0.00 0.00", "Cl2 2.75 3.15 0.22", "Cl3 0.03 0.01 2.02", "Ir4 1.31 3.94 -1.67", "Ir5 1.43 -0.85 -1.62", "Ir -1.42 -0.83 -1.62", "Ir -0.03 1.62 -1.64", "Ir 4.11 3.93 -1.68", "Ir 2.74 1.53 -1.69", "Ir 0.03 4.67 -3.85", "Ir 2.72 -3.14 -1.71", "Ir 4.08 -0.81 -1.70", "Ir 0.00 6.27 -1.71", "Ir -1.37 3.92 -1.71", "Ir 2.70 0.02 -3.85", "Ir 2.71 4.69 -3.88", "Ir 0.01 -3.15 -1.71", "Ir 1.35 2.33 -3.87", "Ir 1.35 -2.35 -3.89", "Ir 2.70 6.28 -1.71", "Ir 0.00 -0.01 -3.86", "Ir -2.74 1.58 -1.71"]}, "run_times": ["the ground state of a slab in VASP, in PBEsol and then RPBE and then r²SCAN (67 atoms): 2,207 s on 16 vCPUs (AMD EPYC).", "a core hole of a slab in VASP, in PBEsol and then RPBE and then r²SCAN, 5 runs (67 atoms): 1,775 to 2,379 s each on 16 vCPUs (AMD EPYC, Intel Xeon)."]}